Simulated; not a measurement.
{"formula": "Hf2Zr8Ti", "space_group": "C2/m", "property": "orbital make-up of the electronic states", "method": {"name": "r²SCAN, with Löwdin's projections of the states", "program": "our DFT code", "known_error": "In our tests on 61 crystals, our DFT code and VASP agreed within 0.05 eV on a centre and 1 point on a share nine times in ten, but another choice of orbitals often changes a share by 10 to 60% of itself, and typically moves a centre by 0.1 eV, or by 0.3 for an early metal's d and 0.7 for a metal's p."}, "notes": ["Our DFT code projects the states on free atoms' orbitals, made orthogonal by Löwdin's method, and our own script averages over energy, so counts and shares are approximate.", "A shell's centre is the mean energy of the middle 80% of its filled states, over all its element's atoms, and its marks are the means around their 10% and 90% points. Its count includes its share of the bonds, so a formally empty shell has one too.", "Energies are from the Fermi level, and states are counted down to −17 eV. A shell may have gaps between its marks, so its centre is a mean and needn't be a level. Weight in a distant band can pull a mark far out, and the centre too.", "Densities of states are of both spins, and are converged to about 5%, except beside narrow peaks and in dips. Those at the Fermi level are averaged over about 0.1 eV, so beside a steep edge they take in its tail.", "The rest of the states lies in shells that aren't named, such as most elements' outer s, or in no orbital, as between the atoms. Most metals' empty p shells aren't projected on, so their neighbours' counts and shares take in part of that weight.", "These states are calculated without spin–orbit coupling, which would split Hf 5d.", "The remaining notes are on the crystal's structure and ground state.", "r²SCAN can give a metal moments that are too large, or that the real one lacks, and can choose the wrong order."], "values": {"filled_shells": {"Hf 5d": {"electrons_per_atom": 2.9, "centre_eV": -1.4, "lower_mark_eV": -2.8, "upper_mark_eV": -0.3}, "Zr 4d": {"electrons_per_atom": 3.1, "centre_eV": -1.42, "lower_mark_eV": -2.7, "upper_mark_eV": -0.3}, "Ti 3d": {"electrons_per_atom": 2.9, "centre_eV": -1.15, "lower_mark_eV": -2.5, "upper_mark_eV": -0.4}}, "states_at_the_fermi_level_per_eV_per_atom": 1.04, "mean_states_per_eV_per_atom_in_ranges_from_the_fermi_level": {"−1.5 to 0 eV": 1.25, "−0.3 to 0 eV": 0.99, "0 to 0.3 eV": 1.13, "0 to 1.5 eV": 1.23}, "shares_at_the_fermi_level_percent": {"Zr 4d": 67, "Hf 5d": 16, "Ti 3d": 5, "the rest": 12}, "states_at_the_fermi_level_per_eV_per_atom_of_its_element": {"Hf 5d": 0.91, "Zr 4d": 0.97, "Ti 3d": 0.56}}, "structure": {"cell": {"a": 17.146, "b": 5.057, "c": 5.776, "beta": 86.46}, "sites": [["Hf", "4i", 0.4553, 0, 0.2706], ["Zr", "4i", 0.0771, 0, 0.3998], ["Zr", "4i", 0.1632, 0, 0.8634], ["Zr", "4i", 0.2613, 0, 0.3349], ["Zr", "4i", 0.3525, 0, 0.81], ["Ti", "2a", 0, 0, 0]], "relaxed_in": "r²SCAN", "starting_structure": "a calculated one from the Alexandria database"}, "ground_state": {"method": "r²SCAN", "program": "our DFT code", "energy_above_hull_meV_per_atom": 96, "magnetic_order": "antiferromagnetic"}, "notes_on_the_results": {"notes": ["Within 1.5 eV of the Fermi level the density of states, per eV and atom and averaged over about 0.1 eV, is highest (1.61) at −0.80 eV. Within 1.5 eV of the Fermi level it is lowest (0.80) at −1.45 eV."]}, "run_times": {"this_property": ["Our DFT code, r²SCAN single point with density of states (22 atoms, 126 k-points, 624-point k-mesh for the density of states, spin-polarised): 6.3 min on 16 vCPUs (Intel Xeon)."]}}